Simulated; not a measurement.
{"defect": "a vacancy of O", "passivant": "H", "place": "2.0 Å into the amorphous SiO₂ from interface 1, monoclinic HfO₂(001) under amorphous SiO₂", "stack": "monoclinic HfO₂(001) on amorphous SiO₂", "series": ["the passivants of one O vacancy (at O211, a vacancy of O) in a stack of monoclinic HfO₂(001) on amorphous SiO₂, by the passivant", "H at the O vacancy of amorphous SiO₂ in a stack of monoclinic HfO₂(001) on amorphous SiO₂, by its depth at interface 1, monoclinic HfO₂(001) under amorphous SiO₂"], "model": "The clean cell has 267 atoms and is 11.5 × 11.6 Å in the plane. It repeats 13 Å of monoclinic HfO₂ and 14 Å of amorphous SiO₂, with no vacuum. The periodic stack has 13 Å of monoclinic HfO₂(001), at its own lattice, and 14 Å of amorphous SiO₂, with two abrupt interfaces and no hydrogen. The glass was melted and quenched between the crystal's faces, with springs to keep the crystal whole, on the learned potential NEP89, and then annealed on the learned potential PET-MAD, while a restraint kept the layers from polarising along the normal. This one was chosen from 8 that r²SCAN relaxed, by their energies, gaps, built-in fields and odd coordinations. r²SCAN aged it by keeping whichever of 377 local disturbances lowered it, and relaxed its atoms and its period. It is one model of many possible local structures.", "method": "Plane-wave PAW DFT in our DFT code, with waves that fade out about a cutoff of 510 eV and end at 561, the one k-point (¼, ¼, ¼) and 0.01 eV of Gaussian smearing. The meta-GGA r²SCAN and the screened hybrid HSE06 each relaxed all the atoms, at a fixed lattice. The learned potential PET-MAD, which knows no charge, relaxed 44 starts of the bare defect and 44 with the passivant, and proposed their forms. Rough neutral single points, and then the relaxed states' orbitals, suggested which charges could be stable with the Fermi level between about -0.5 and 6.9 eV on HSE06's scale below. No charge past ±4 was tried, nor past ±2 in a cell that differs from the clean one only by an O atom or an added H. r²SCAN relaxed the likeliest forms, and any that were built by rule, with the charge +2, +1 or 0 when bare and +3, +2, +1, 0 or −1 with the passivant. In each charge that the bare defect or the passivated one held, it also relaxed any new form among the lowest two that another learned potential found from those forms and 32 or more distortions. For the bare and the passivated defect that search had two rounds, whose starts and forms are counted together, repeats included. The second had more and other distortions, and handed up to twice as many forms to r²SCAN. HSE06 relaxed the lowest of them, and further starts. Each charge's lowest state was then solved again with a free spin and a search for lower electronic states. A charge counts only if it stays at the defect, and its periodic images are removed by this study's own solution of Komsa and Pasquarello's model for layered dielectrics. The single points are only of the charges that HSE06 holds. So small a cell can't show a shallow level. A layer's band edges are calculated apart, in the same functional on a k-mesh, and lined up by the potential at its inner atoms. They are the bulk material's, and lack a thin layer's confinement, though a monolayer's are those of the lone sheet. A crystal's have r²SCAN's shift from spin–orbit coupling, which nothing else has, and a glass's lie in the tails of its bands. No energy has vibrations or temperature.", "known_errors": "Against 10 measured activation energies of H₂'s reaction with dangling bonds and of the H's loss, with zero-point terms, HSE06 was 0.35 eV off on average (16% of their size). That missed our marks, but beat predicting no change between like cases. The others' mean misses were: HISS 0.36 eV (17%), r²SCAN 0.39 eV (18%). At the Si and Ge of a channel, its barriers counted from H₂ in the gas were on average 0.33 eV too low (21%), and its energies to free an H atom 0.48 eV too high (18%). Some of the measured barriers count from H₂ dissolved in the oxide, which could move that first error by 0.1 eV (6%) either way. Those are all in Si, SiGe, SiC or SiO₂, and no other material's, passivant's or step's energy was checked. r²SCAN's anharmonic X–H stretches were on average 2.6% from 12 measured ones, some of them on free surfaces. That failed our check, as it did no better between like cases than predicting no change. Against 10 measured levels of dangling bonds at Si and SiC under SiO₂, HSE06 was 0.58 eV off on average (28% of the gap). That failed our check, as it did no better between like cases than predicting no change. On Si its +1/0 levels were on average 0.31 eV too low (28%), and its 0/−1 levels 0.13 eV too high (12%). On SiC those of a C adatom over a second-layer C, which may not be the measured centre, were 2.01 eV too high (62%). Against 46 measured levels of main-group defects in bulk crystals, placed in the middle of such stacks' channels, HSE06 gave a value for 43, and was 0.13 eV off on average (7% of the gap). That missed our marks, but beat predicting no change between like cases. Against 24 measured levels of transition metals placed likewise, HSE06 was 0.18 eV off on average (13% of the gap). That passed our check. Against 9 measured levels in insulators, which are less surely assigned, HSE06 gave a value for 7, and was 0.54 eV off on average (8% of the insulator's calculated gap), mostly too low. That missed our marks, but beat predicting no change between like cases. Against 36 measured valence offsets at insulators, HSE06 was 0.73 eV off on average (36% of their size), mostly too low. That missed our marks, but beat predicting no change between like cases. HSE06's isotropic hyperfine couplings were a median of 22% from 9 measured ones. That missed our marks, but beat predicting no change between like cases. This stack's HSE06 barrier for holes from monoclinic HfO₂ into amorphous SiO₂, as a mean over its interfaces, is 0.44 eV (43%) under the median of 2 laboratories' measurements. A 4×4 k-mesh moved r²SCAN's formation energies of seven defects by up to 0.03 eV (about 1%) in a stack on Si that is 12 Å wide, and a Si vacancy's by 0.18 eV (about 5%) in one of 11 Å. The search for forms had one round unless the method says two, and it can miss a lower one, above all in a glass. After one round, a harder search put some charge over 0.1 eV lower in r²SCAN in 18 of 70 random defects, by 0.55 eV on average (19% of those formation energies) and up to 1.3. After two, a third round did so in 8 of 50 others, by 0.47 eV on average (23% of those formation energies) and up to 1.0. A state with fewer than two unpaired electrons had our DFT code's light search for lower electronic states, and its standard one lowered none of 180 such states. In 139 defects, VASP's r²SCAN levels on the same structures differed by 0.02 eV on average (0.8% of the first layer's HSE06 gap). In 73 cases drawn at random, a wider search from another seed found a passivated form over 0.1 eV lower in r²SCAN for 21, by up to 3.44 eV (74% of its binding energy). In 69 cases, VASP's r²SCAN binding energy on the same structures differed by 0.03 eV on average (0.5%).", "notes": ["In HSE06's charge +3 the passivant has left the vacancy's neighbours, and bonds only to O149. That charge's energies and levels are those of the open vacancy with the passivant beside it.", "In HSE06's charge +2 the passivant has left the vacancy's neighbours, and bonds only to O267. That charge's energies and levels are those of the open vacancy with the passivant beside it.", "The lone interstitial: In HSE06's charge +1 it brings the new bond O207–H268. In HSE06's charge −1 it brings the new bond Si167–H268.", "Bare: In r²SCAN charge 0 lies 0.57 eV lower, by its relaxation alone, once the defect has moved to a site nearby, which isn't counted here.", "Bare: The defect may have further levels in its own layer's wider gap, since a charge whose orbital lies in the bands of monoclinic HfO₂ can't be kept on it here.", "With the passivant: In HSE06 these atoms have left their sites in the clean stack, by up to 1.9 Å: in charge +3, Si163; in charge +2, +1, 0 and −1, Si161. The energies and levels of such a charge include that rearrangement.", "With the passivant: In charge +2 the atoms ended in different forms in HSE06 and r²SCAN, so part of their difference is one of structure.", "With the passivant: The defect may have further levels in its own layer's wider gap, since a charge whose orbital lies in the bands of monoclinic HfO₂ can't be kept on it here.", "With the passivant: At a level outside the gap of monoclinic HfO₂, one of the two charges would in time give its carrier to those bands. It stays at the defect here, since this thin cell's gap is wider or its own atoms hold it.", "The interstitial H that some binding energies count from isn't at the named place in every charge. In HSE06 its charge +1 lies 1.3 Å into the amorphous SiO₂."], "conventions": "Edges, levels and orbitals count from each functional's own valence edge of monoclinic HfO₂, where that layer comes nearest to the bare defect, though a lone interstitial inside that layer counts from the edge at its own place. A built-in field makes that edge vary with depth, which moves any energy that changes the charge. A binding energy is what it takes to remove the passivant, and a reaction energy is negative where passivation gives energy off. An energy at an edge or at mid-gap has the Fermi level there in monoclinic HfO₂, and each defect in its lowest held charge. Atoms keep their numbers in the clean stack, added ones follow those, and z runs across the layers. Each near atom is at its periodic image nearest the defect, so a bond may cross the cell's edge. An IAO charge is an atom's charge in our DFT code's intrinsic atomic orbitals.", "band_edges_eV": {"HSE06": {"monoclinic HfO₂": {"valence": 0.0, "conduction": 5.68}, "amorphous SiO₂": {"valence": -0.55, "conduction": 6.93}}, "HISS": {"monoclinic HfO₂": {"valence": 0.0, "conduction": 6.51}, "amorphous SiO₂": {"valence": -0.62, "conduction": 7.92}}, "TASK": {"monoclinic HfO₂": {"valence": 0.0, "conduction": 5.51}, "amorphous SiO₂": {"valence": -0.48, "conduction": 8.02}}, "r²SCAN": {"monoclinic HfO₂": {"valence": 0.0, "conduction": 4.58}, "amorphous SiO₂": {"valence": -0.45, "conduction": 5.92}}, "G₀W₀ from HSE06, in the bulk crystal, on HSE06's scale, with no like correction to the defect's levels": {"known_error": "G₀W₀'s edges aren't shown to be better than the hybrids'. It has no vertex terms or vibrations, its gap of Si is 1.41 eV, or 26% over the 1.12 measured at room temperature, and a start from r²SCAN made seven crystals' gaps 6 to 15% narrower.", "monoclinic HfO₂": {"valence": -0.84, "conduction": 5.76}}}, "binding_energy_eV": {"against a free H atom": {"with both in charge +2": {"HSE06": 0.49, "HISS": 0.41, "r²SCAN": 0.49}, "with both in charge +1": {"HSE06": 4.17, "HISS": 4.26, "r²SCAN": 4.18}, "with both in charge 0": {"HSE06": 1.82, "HISS": 1.89, "r²SCAN": 2.05}, "at the valence edge": {"HSE06": 5.41, "HISS": 6.04, "r²SCAN": 4.67}, "at mid-gap": {"HSE06": 2.75, "HISS": 2.78, "r²SCAN": 3.05}, "at the conduction edge": {"HSE06": 3.86, "HISS": 4.03, "r²SCAN": 3.64}}, "against interstitial H, as found at one place 3.2 Å into the amorphous SiO₂": {"at the valence edge, where HSE06 gives that the charge +1": {"HSE06": -0.58, "r²SCAN": -0.56}, "at mid-gap, where HSE06 gives that the charge +1": {"HSE06": -0.4, "r²SCAN": 0.11}, "at the conduction edge, where HSE06 gives that the charge −1": {"HSE06": 1.64, "r²SCAN": 1.58}}}, "reaction_energy_at_mid-gap_eV": {"exchanging atoms with H₂ molecules": {"HSE06": -0.48, "HISS": -0.52, "r²SCAN": -0.71}}, "effect on the gap of monoclinic HfO₂": {"bare, it has a deep level in the gap; with the passivant, it has a deep level in the gap, but in charge +3 the passivant has left the vacancy": ["HSE06", "HISS", "TASK", "r²SCAN"]}, "lowest_held_charges_as_the_Fermi_level_rises_through_that_gap": {"bare": {"HSE06": ["+2", "0"], "HISS": ["+2", "0"], "TASK": ["+2", "0"], "r²SCAN": ["+2", "0"]}, "passivated": {"HSE06": ["+3", "+1", "−1"], "HISS": ["+3", "+1", "−1"], "TASK": ["+3", "+1", "−1"], "r²SCAN": ["+3", "+1", "−1"]}}, "charge_transition_levels_eV": {"bare": {"+2/+1, which are never the lowest together in HSE06": {"HSE06": 4.26, "HISS": 4.94, "TASK": 3.45, "r²SCAN": 3.43}, "+2/0": {"HSE06": 4.15, "HISS": 4.91, "TASK": 3.32, "r²SCAN": 3.36}, "+1/0, which are never the lowest together in HSE06": {"HSE06": 4.03, "HISS": 4.87, "TASK": 3.19, "r²SCAN": 3.29}}, "passivated": {"+3/+2, which are never the lowest together in HSE06": {"HSE06": 4.92, "HISS": 5.63, "TASK": 4.1, "r²SCAN": 4.17}, "+3/+1": {"HSE06": 2.75, "HISS": 3.36, "TASK": 1.95, "r²SCAN": 1.96}, "+2/+1, which are never the lowest together in HSE06": {"HSE06": 0.58, "HISS": 1.1, "TASK": -0.19, "r²SCAN": -0.26}, "+1/0, which are never the lowest together in HSE06": {"HSE06": 6.38, "HISS": 7.24, "TASK": 5.45, "r²SCAN": 5.42}, "+1/−1": {"HSE06": 5.01, "HISS": 5.8, "TASK": 4.58, "r²SCAN": 4.21}, "0/−1, which are never the lowest together in HSE06": {"HSE06": 3.64, "HISS": 4.37, "TASK": 3.71, "r²SCAN": 2.99}}}, "agreement_of_the_functionals": {"spread_of_the_binding_energy_at_mid-gap": "0.30 eV, or 11% of HSE06's binding energy", "all_give_the_reaction_with_the_elements_one_sign": true}, "bare_at_mid-gap_in_HSE06": [{"charge": "+2", "net_spin_moment_mu_B": 0, "atoms": [{"atom": "Si163", "bonds_angstrom": {"O197": 1.584, "O202": 1.585, "O240": 1.586, "O196": 1.798}, "bond_angles_degrees": [100.0, 105.4, 110.6, 113.0, 113.4, 113.7], "iao_charge": 1.84, "iao_charge_in_the_clean_stack": 1.83}, {"atom": "Si161", "bonds_angstrom": {"O267": 1.66, "O249": 1.692, "O149": 1.709, "O191": 1.713, "O146": 1.803}, "iao_charge": 1.72, "iao_charge_in_the_clean_stack": 1.78}], "distances_across_the_defect_angstrom": {"Si163–Si161": 4.66}, "new_bonds_angstrom": {"Hf49–O146": 2.54, "O133–Si171": 1.98, "Si161–O191": 1.71, "Si161–O249": 1.69, "Si163–O196": 1.8}, "largest_move_of_a_host_atom_angstrom": {"within 5 Å": 1.62, "beyond": 1.01}, "included_correction_for_periodic_images_eV": 0.4}], "passivated_in_HSE06": [{"charge": "+3", "net_spin_moment_mu_B": 0, "atoms": [{"atom": "H268", "bonds_angstrom": {"O149": 0.963}, "iao_charge": 0.43}, {"atom": "Si163", "bonds_angstrom": {"O240": 1.584, "O197": 1.586, "O202": 1.592, "O196": 1.792}, "bond_angles_degrees": [99.7, 105.4, 110.6, 112.7, 113.3, 114.5], "iao_charge": 1.85, "iao_charge_in_the_clean_stack": 1.83}, {"atom": "Si161", "bonds_angstrom": {"O267": 1.658, "O249": 1.669, "O191": 1.69, "O146": 1.738, "O149": 1.832}, "iao_charge": 1.72, "iao_charge_in_the_clean_stack": 1.78}, {"atom": "Hf41", "bonds_angstrom": {"O105": 2.02, "O265": 2.025, "O130": 2.065, "O94": 2.109, "O145": 2.142, "O116": 2.164}, "iao_charge": 1.58, "iao_charge_in_the_clean_stack": 1.59}, {"atom": "O227", "bonds_angstrom": {"Si152": 1.602, "Hf46": 2.035}, "bond_angles_degrees": [137.9], "iao_charge": -0.88, "iao_charge_in_the_clean_stack": -0.88}], "distances_across_the_defect_angstrom": {"Si163–Si161": 4.61}, "new_bonds_angstrom": {"Hf49–O146": 2.55, "O133–Si171": 1.96, "O149–H268": 0.96, "Si161–O191": 1.69, "Si161–O249": 1.67, "Si163–O196": 1.79}, "broken_bonds_angstrom": {"Hf41–O227": 3.09}, "largest_move_of_a_host_atom_angstrom": {"within 5 Å": 1.63, "beyond": 1.0}, "included_correction_for_periodic_images_eV": 0.81}, {"charge": "+2", "net_spin_moment_mu_B": 1, "atoms": [{"atom": "H268", "bonds_angstrom": {"O267": 0.967}, "iao_charge": 0.46}, {"atom": "Si163", "bonds_angstrom": {"O197": 1.598, "O240": 1.61, "O202": 1.652}, "bond_angles_degrees": [109.1, 110.0, 112.1], "iao_charge": 1.37, "iao_charge_in_the_clean_stack": 1.83}, {"atom": "Si161", "bonds_angstrom": {"O191": 1.678, "O149": 1.678, "O249": 1.679, "O146": 1.698, "O267": 1.869}, "iao_charge": 1.7, "iao_charge_in_the_clean_stack": 1.78}], "distances_across_the_defect_angstrom": {"Si163–Si161": 3.81}, "new_bonds_angstrom": {"Hf49–O146": 2.68, "O133–Si171": 2.02, "Si161–O191": 1.68, "Si161–O249": 1.68, "O267–H268": 0.97}, "largest_move_of_a_host_atom_angstrom": {"within 5 Å": 1.31, "beyond": 0.41}, "hirshfeld_spins": {"Si163": 0.65}, "hyperfine_couplings_MHz": [{"atom": "Si163", "isotope": "Si-29", "isotropic": -1118.5, "principal_values": [-1229.2, -1063.2, -1063.1]}, {"atom": "O197", "isotope": "O-17", "isotropic": -99.0, "principal_values": [-116.4, -90.9, -89.6]}, {"atom": "O240", "isotope": "O-17", "isotropic": -91.3, "principal_values": [-109.9, -82.5, -81.4]}, {"atom": "O202", "isotope": "O-17", "isotropic": -63.6, "principal_values": [-83.3, -54.1, -53.2]}], "localised_orbitals": [{"eV": 1.7, "spin": "up", "filling": 1.0, "share_on_the_near_atoms": 0.94, "largest_shares": {"Si163": 0.58}}, {"eV": 4.97, "spin": "down", "filling": 0.0, "share_on_the_near_atoms": 0.88, "largest_shares": {"Si163": 0.47}}], "included_correction_for_periodic_images_eV": 0.32}, {"charge": "+1", "net_spin_moment_mu_B": 0, "atoms": [{"atom": "H268", "bonds_angstrom": {"Si163": 1.462}, "iao_charge": -0.2}, {"atom": "Si163", "bonds_angstrom": {"H268": 1.462, "O197": 1.601, "O240": 1.608, "O202": 1.641}, "bond_angles_degrees": [106.2, 108.9, 109.1, 109.6, 111.2, 112.0], "iao_charge": 1.59, "iao_charge_in_the_clean_stack": 1.83}, {"atom": "Si161", "bonds_angstrom": {"O267": 1.659, "O249": 1.707, "O191": 1.709, "O149": 1.71, "O146": 1.781}, "iao_charge": 1.71, "iao_charge_in_the_clean_stack": 1.78}], "distances_across_the_defect_angstrom": {"Si163–Si161": 3.75}, "new_bonds_angstrom": {"Hf49–O146": 2.5, "O133–Si171": 2.1, "Si161–O191": 1.71, "Si161–O249": 1.71, "Si163–H268": 1.46}, "largest_move_of_a_host_atom_angstrom": {"within 5 Å": 1.22, "beyond": 0.51}, "included_correction_for_periodic_images_eV": 0.03, "near_atoms_angstrom": {"H268": [-0.21, -0.03, -0.05], "Si163": [-0.08, -1.16, 0.87], "O267": [2.31, 0.54, -0.01], "O240": [0.11, -0.6, 2.36], "O202": [1.2, -2.12, 0.48], "O197": [-1.43, -2.0, 0.73], "O249": [1.07, -0.67, -2.29], "Si161": [2.44, 0.11, -1.61], "O237": [-2.17, 2.47, 0.18], "O149": [1.91, 1.61, -2.23], "O227": [-0.71, 2.43, -2.26], "Hf46": [0.3, 0.94, -3.35], "Si184": [2.78, -2.16, 0.22], "Si152": [-2.11, 2.5, -1.44], "O146": [3.14, -1.49, -1.26], "Si178": [3.6, 0.29, 0.94], "Si170": [-0.29, -0.25, 3.88], "O215": [3.58, -1.29, 1.32], "O233": [-3.15, 1.46, -2.2], "Si155": [-2.34, -3.34, 0.76], "O191": [3.77, 0.3, -2.66]}}, {"charge": "0", "net_spin_moment_mu_B": 1, "atoms": [{"atom": "H268", "bonds_angstrom": {"Si163": 1.446}, "iao_charge": -0.2}, {"atom": "Si163", "bonds_angstrom": {"H268": 1.446, "O197": 1.596, "O240": 1.62, "O202": 1.633}, "bond_angles_degrees": [106.5, 108.6, 109.0, 110.7, 110.8, 111.1], "iao_charge": 1.59, "iao_charge_in_the_clean_stack": 1.83}, {"atom": "Si161", "bonds_angstrom": {"O149": 1.616, "O267": 1.632, "O227": 1.741}, "bond_angles_degrees": [92.9, 111.2, 115.6], "iao_charge": 1.37, "iao_charge_in_the_clean_stack": 1.78}, {"atom": "Hf41", "bonds_angstrom": {"O265": 2.009, "O105": 2.015, "O130": 2.03, "O94": 2.095, "O145": 2.112, "O116": 2.155}, "iao_charge": 1.55, "iao_charge_in_the_clean_stack": 1.59}, {"atom": "O227", "bonds_angstrom": {"Si152": 1.65, "Si161": 1.741, "Hf46": 2.433}, "bond_angles_degrees": [91.8, 122.2, 136.2], "iao_charge": -0.87, "iao_charge_in_the_clean_stack": -0.88}, {"atom": "O146", "bonds_angstrom": {"Si184": 1.638, "Si157": 1.896, "Hf49": 2.279, "Hf45": 2.789}, "bond_angles_degrees": [89.7, 90.0, 94.3, 95.5, 114.6, 150.6], "iao_charge": -0.9, "iao_charge_in_the_clean_stack": -0.93}], "distances_across_the_defect_angstrom": {"Si163–Si161": 4.06}, "new_bonds_angstrom": {"Hf45–O146": 2.79, "Hf49–O146": 2.28, "O133–Si171": 1.86, "O146–Si157": 1.9, "Si161–O227": 1.74, "Si163–H268": 1.45}, "broken_bonds_angstrom": {"Hf41–O227": 3.88, "O146–Si161": 4.75}, "largest_move_of_a_host_atom_angstrom": {"within 5 Å": 1.83, "beyond": 0.53}, "hirshfeld_spins": {"Si161": 0.67}, "hyperfine_couplings_MHz": [{"atom": "Si161", "isotope": "Si-29", "isotropic": -1265.8, "principal_values": [-1382.7, -1207.8, -1206.9]}, {"atom": "O267", "isotope": "O-17", "isotropic": -87.0, "principal_values": [-111.5, -75.4, -74.1]}, {"atom": "O227", "isotope": "O-17", "isotropic": -64.7, "principal_values": [-89.7, -52.6, -51.7]}, {"atom": "O149", "isotope": "O-17", "isotropic": -43.2, "principal_values": [-65.3, -32.6, -31.7]}], "localised_orbitals": [{"eV": 1.48, "spin": "up", "filling": 1.0, "share_on_the_near_atoms": 0.91, "largest_shares": {"Si161": 0.59, "O267": 0.1, "O227": 0.09}}, {"eV": 4.77, "spin": "down", "filling": 0.0, "share_on_the_near_atoms": 0.87, "largest_shares": {"Si161": 0.58, "O227": 0.09}}], "included_correction_for_periodic_images_eV": 0.0}, {"charge": "−1", "net_spin_moment_mu_B": 0, "atoms": [{"atom": "H268", "bonds_angstrom": {"Si163": 1.446}, "iao_charge": -0.18}, {"atom": "Si163", "bonds_angstrom": {"H268": 1.446, "O197": 1.604, "O240": 1.625, "O202": 1.633}, "bond_angles_degrees": [107.2, 108.0, 108.6, 109.8, 110.6, 112.6], "iao_charge": 1.58, "iao_charge_in_the_clean_stack": 1.83}, {"atom": "Si161", "bonds_angstrom": {"O149": 1.685, "O267": 1.692}, "bond_angles_degrees": [103.1], "iao_charge": 0.89, "iao_charge_in_the_clean_stack": 1.78}, {"atom": "Hf41", "bonds_angstrom": {"O265": 2.007, "O105": 2.023, "O130": 2.038, "O94": 2.098, "O145": 2.098, "O116": 2.166}, "iao_charge": 1.56, "iao_charge_in_the_clean_stack": 1.59}, {"atom": "O227", "bonds_angstrom": {"Si152": 1.585, "Hf46": 2.078}, "bond_angles_degrees": [138.4], "iao_charge": -0.87, "iao_charge_in_the_clean_stack": -0.88}, {"atom": "O146", "bonds_angstrom": {"Si184": 1.638, "Si157": 1.889, "Hf49": 2.266}, "bond_angles_degrees": [89.9, 95.6, 153.4], "iao_charge": -0.9, "iao_charge_in_the_clean_stack": -0.93}], "distances_across_the_defect_angstrom": {"Si163–Si161": 4.19}, "new_bonds_angstrom": {"Hf49–O146": 2.27, "O133–Si171": 1.88, "O146–Si157": 1.89, "Si163–H268": 1.45}, "broken_bonds_angstrom": {"Hf41–O227": 3.72, "O146–Si161": 4.87}, "largest_move_of_a_host_atom_angstrom": {"within 5 Å": 1.95, "beyond": 0.46}, "localised_orbitals": [{"eV": 2.51, "spin": "both", "filling": 1.0, "share_on_the_near_atoms": 0.9, "largest_shares": {"Si161": 0.62}}], "included_correction_for_periodic_images_eV": 0.05}], "hydrogen's_vibrations_in_r²SCAN": {"charge": "+1", "stretches_with_only_that_bond's_atoms_moving_per_cm": [{"bond": "Si163–H268", "length_angstrom": 1.462, "with_H": {"harmonic": 2312, "anharmonic_fundamental": 2241}, "with_D": {"harmonic": 1663, "anharmonic_fundamental": 1627}}], "harmonic_modes_of_its_H_with_all_other_atoms_held_per_cm": [847, 896, 2278], "their_zero_point_energy_eV": {"H": 0.249, "D": 0.176}}, "higher_forms_with_the_passivant": {"charge +3": {"r²SCAN": [{"eV_higher": 0.21, "net_spin_moment_mu_B": 0, "new_bonds_angstrom": {"Hf49–O146": 2.58, "Si161–O191": 1.72, "Si161–O249": 1.72, "Si163–O256": 1.77, "O241–H268": 0.97}}, {"eV_higher": 0.52, "net_spin_moment_mu_B": 0, "new_bonds_angstrom": {"Hf49–O146": 2.51, "O133–Si171": 1.95, "Si161–O191": 1.71, "Si161–O249": 1.69, "Si163–O196": 1.8, "O227–H268": 0.97}, "broken_bonds_angstrom": {"Hf41–O227": 3.76}}, {"eV_higher": 0.87, "net_spin_moment_mu_B": 0, "new_bonds_angstrom": {"Hf46–O94": 2.23, "Hf49–O146": 2.64, "O133–Si171": 2.0, "Si161–O191": 1.71, "Si161–O249": 1.8, "Si163–O196": 1.78, "O249–H268": 0.97}}, {"eV_higher": 1.06, "net_spin_moment_mu_B": 0, "new_bonds_angstrom": {"Hf46–O94": 2.28, "Hf49–O146": 2.77, "Si161–O191": 1.71, "Si161–O249": 1.84, "Si163–O256": 1.74, "O249–H268": 0.97}}, {"eV_higher": 1.12, "net_spin_moment_mu_B": 0, "new_bonds_angstrom": {"Hf49–O146": 2.73, "O133–Si171": 2.04, "Si161–O191": 1.68, "Si161–O249": 1.68, "Si163–O256": 1.75, "O267–H268": 0.97}}, {"eV_higher": 1.18, "net_spin_moment_mu_B": 0, "new_bonds_angstrom": {"Hf49–O146": 2.77, "O133–Si171": 2.08, "Si161–O191": 1.72, "Si161–O242": 1.88, "Si163–O256": 1.74, "O249–H268": 0.97}}, {"eV_higher": 1.91, "net_spin_moment_mu_B": 0, "new_bonds_angstrom": {"Hf49–O146": 2.55, "O133–Si171": 1.98, "Si161–O191": 1.71, "Si161–O249": 1.71, "Si163–O256": 1.76, "O237–H268": 0.97}}]}, "charge +2": {"HSE06": [{"eV_higher": 0.1, "net_spin_moment_mu_B": 1, "new_bonds_angstrom": {"Hf49–O146": 2.59, "Si161–O191": 1.71, "Si161–O249": 1.71, "O197–H268": 1.0}}], "r²SCAN": [{"eV_higher": 0.58, "net_spin_moment_mu_B": 1, "new_bonds_angstrom": {"Hf49–O146": 2.57, "O133–Si171": 2.11, "Si161–O191": 1.71, "Si161–O249": 1.71, "Si163–O256": 1.76}}]}, "charge +1": {"r²SCAN": [{"eV_higher": 0.79, "net_spin_moment_mu_B": 0, "new_bonds_angstrom": {"Si161–O191": 1.66, "Si163–H268": 1.47}}, {"eV_higher": 1.52, "net_spin_moment_mu_B": 0, "new_bonds_angstrom": {"Hf46–H268": 2.35, "Hf49–O146": 2.55, "Si152–H268": 1.57, "Si161–O191": 1.71, "Si161–O249": 1.71, "Si163–O256": 1.76}}, {"eV_higher": 1.72, "net_spin_moment_mu_B": 0, "new_bonds_angstrom": {"Hf45–O146": 2.25, "Hf46–O94": 2.24, "Hf49–O146": 2.55, "O133–Si171": 1.95, "Si161–O227": 1.68, "Si161–O249": 1.65, "Si163–H268": 1.46}, "broken_bonds_angstrom": {"Hf41–O227": 3.88, "O146–Si161": 3.35}}, {"eV_higher": 2.12, "net_spin_moment_mu_B": 0, "new_bonds_angstrom": {"O133–Si171": 2.08, "Si161–Si163": 2.33, "Si161–O249": 1.68, "O267–H268": 0.96}, "broken_bonds_angstrom": {"Hf44–O149": 3.26, "Si161–O267": 2.63}}, {"eV_higher": 2.16, "net_spin_moment_mu_B": 0, "new_bonds_angstrom": {"O133–Si171": 2.07, "O149–H268": 0.96, "Si161–Si163": 2.32, "Si161–O249": 1.81}, "broken_bonds_angstrom": {"Hf44–O149": 3.18}}, {"eV_higher": 2.28, "net_spin_moment_mu_B": 0, "new_bonds_angstrom": {"Si161–Si163": 2.35, "O249–H268": 0.97}, "broken_bonds_angstrom": {"Hf44–O149": 2.99}}, {"eV_higher": 2.83, "net_spin_moment_mu_B": 0, "new_bonds_angstrom": {"Hf49–O146": 2.56, "Si161–O191": 1.72, "Si161–O249": 1.73, "O197–H268": 0.98}}]}, "charge 0": {"r²SCAN": [{"eV_higher": 0.66, "net_spin_moment_mu_B": 1, "new_bonds_angstrom": {"Si163–H268": 1.46}}, {"eV_higher": 0.74, "net_spin_moment_mu_B": 1, "new_bonds_angstrom": {"Si161–H268": 1.48}}, {"eV_higher": 0.91, "net_spin_moment_mu_B": 1, "new_bonds_angstrom": {"O133–Si171": 2.12, "Si161–O249": 1.84, "Si161–H268": 1.54}}]}, "charge −1": {"r²SCAN": [{"eV_higher": 0.11, "net_spin_moment_mu_B": 0, "new_bonds_angstrom": {"Hf49–O146": 2.28, "O133–Si171": 1.84, "O146–Si157": 1.92, "Si163–H268": 1.46}, "broken_bonds_angstrom": {"O146–Si161": 4.76}}, {"eV_higher": 0.17, "net_spin_moment_mu_B": 0, "new_bonds_angstrom": {"Hf46–H268": 2.4, "Si152–H268": 1.55, "Si161–Si163": 2.35, "Si161–O249": 2.01}}, {"eV_higher": 0.98, "net_spin_moment_mu_B": 0, "new_bonds_angstrom": {"Hf46–H268": 2.09, "O133–Si171": 2.12, "Si161–Si163": 2.37, "Si161–O249": 1.85, "Si161–H268": 1.64}}, {"eV_higher": 1.67, "net_spin_moment_mu_B": 0, "new_bonds_angstrom": {"Si163–H268": 1.46}}]}}, "run_times": ["r²SCAN relaxation in our DFT code, 91 runs (266 to 268 atoms): 128 to 2,379 s each on 16 vCPUs (AMD EPYC, AMD EPYC 9755, Intel Xeon, Intel Xeon Platinum 8259CL, Intel Xeon Platinum 8488C).", "search of the defect's forms with the learned potential PET-MAD, 6 runs (266 to 268 atoms): 220 to 589 s each on 16 vCPUs (AMD EPYC, Intel Xeon).", "r²SCAN single point with a search for lower states in our DFT code, 15 runs (266 to 268 atoms): 174 to 763 s each on 32 vCPUs (AMD EPYC, Intel Xeon).", "r²SCAN rough single points on the proposed forms in our DFT code, 7 runs (266 to 268 atoms): 70 to 399 s each on 16 vCPUs (AMD EPYC, Intel Xeon).", "relaxations with a learned potential, and not DFT, 22 runs (266 to 268 atoms): 4 to 27 s each on one shared H100.", "HSE06 relaxation in our DFT code, 11 runs (266 to 267 atoms): 445 to 3,043 s each on 32 vCPUs (AMD EPYC, Intel Xeon).", "HSE06 single point with a search for lower states in our DFT code, 2 runs (267 to 268 atoms): 55 to 61 s each on one H200.", "HSE06 single point with a search for lower states in our DFT code, 3 runs (266 atoms): 2,086 to 2,977 s each on 32 vCPUs (Intel Xeon).", "HISS single point with a search for lower states in our DFT code, 8 runs (266 to 267 atoms): 71 to 86 s each on one H100.", "HISS single point with a search for lower states in our DFT code (267 atoms): 89 s on one H200.", "TASK single point with a search for lower states in our DFT code (266 atoms): 483 s on 32 vCPUs (AMD EPYC 9755).", "TASK single point with a search for lower states in our DFT code (267 atoms): 20 s on one H200.", "TASK single point with a search for lower states in our DFT code, 7 runs (266 to 267 atoms): 19 to 30 s each on one H100.", "r²SCAN relaxation in our DFT code, 2 runs (267 atoms): 15 to 16 s each on one H100.", "HSE06 single point with a search for lower states in our DFT code, 7 runs (267 to 268 atoms): 58 to 69 s each on one H100.", "r²SCAN displacements of hydrogen in our DFT code (267 atoms): 1,213 s on 16 vCPUs (AMD EPYC 9755).", "HSE06 relaxation in our DFT code, 2 runs (268 atoms): 20 to 45 s each on one H200.", "HSE06 relaxation in our DFT code (268 atoms): 23 s on one H100."]}